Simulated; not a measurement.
{"formula": "SrZrO3", "space_group": "P4mm", "property": "infrared spectrum", "method": {"name": "r²SCAN, from the harmonic vibrations at Γ and the Born charges", "program": "dft", "known_error": "In our tests of r²SCAN on 200 measured infrared and Raman lines of 41 crystals, half of the frequencies were within 1.6% and nine in ten within 7%, soft ones worst, but no intensity was compared with a measurement."}, "notes": ["By symmetry, the optical modes are B1, seen in Raman spectra alone; and 3A1 + 4E, seen in both Raman and infrared spectra.", "Only a few kinds of bond are examined in naming a mode's motion, so it may also stretch others.", "The lines are at their harmonic, transverse frequencies. Stability away from Γ wasn't calculated. Intensities are areas, averaged over directions and for a mole of the formula as it's written. A relative one has the largest as 100, and is null where symmetry forbids the line. Brackets give the direction of the field that is absorbed. Only the main shares of the kinetic energy are given.", "The remaining notes are on the crystal's structure and ground state.", "The gap in r²SCAN is typically 20 to 30% too narrow, by our tests."], "values": {"infrared_active_lines": 7, "strongest_line_cm-1": 561, "its_intensity_km_per_mol": 1933, "total_intensity_km_per_mol": 6473, "highest_polar_longitudinal_frequency_cm-1": 759, "lines": [{"frequency_cm-1": 53, "symmetry": "E (⊥ c)", "relative_intensity": 49, "raman_active": true, "kinetic_energy": "Sr 50%, O 44%"}, {"frequency_cm-1": 98, "symmetry": "A1 (∥ c)", "relative_intensity": 19, "raman_active": true, "kinetic_energy": "Sr 56%, O 34%"}, {"frequency_cm-1": 160, "symmetry": "E (⊥ c)", "relative_intensity": 2, "raman_active": true, "kinetic_energy": "O 99%"}, {"frequency_cm-1": 180, "symmetry": "B1", "relative_intensity": null, "raman_active": true, "kinetic_energy": "O 100%"}, {"frequency_cm-1": 217, "symmetry": "E (⊥ c)", "relative_intensity": 75, "raman_active": true, "kinetic_energy": "Zr 51%, O 39%"}, {"frequency_cm-1": 236, "symmetry": "A1 (∥ c)", "relative_intensity": 42, "raman_active": true, "kinetic_energy": "O 48%, Zr 47%"}, {"frequency_cm-1": 561, "symmetry": "E (⊥ c)", "relative_intensity": 100, "raman_active": true, "kinetic_energy": "O 97%", "motion": "stretches Zr–O"}, {"frequency_cm-1": 562, "symmetry": "A1 (∥ c)", "relative_intensity": 48, "raman_active": true, "kinetic_energy": "O 97%", "motion": "stretches Zr–O"}]}, "structure": {"cell": {"a": 4.138, "c": 4.184}, "sites": [["Sr", "1a", 0, 0, 0], ["Zr", "1b", 0.5, 0.5, 0.4603], ["O", "1b", 0.5, 0.5, 0.9435], ["O", "2c", 0.5, 0, 0.4211]], "relaxed_in": "r²SCAN", "starting_structure": "a calculated one from the Materials Project"}, "ground_state": {"method": "r²SCAN", "program": "dft", "energy_above_hull_meV_per_atom": 49, "magnetic_order": "none"}, "notes_on_the_results": {"notes": ["The Born charges, as means over directions and each element's atoms, are 2.51 for Sr, 5.79 for Zr and −2.77 for O. A line's dipole needn't follow from the mean Born charges, since their principal values run from −4.70 to −1.79 for O.", "The remaining notes are on the crystal's structure and ground state.", "The crystal lies 49 meV per atom above another structure of this formula, a measured one (COD 1528398) in space group Pnma."]}, "run_times": {"this_property": ["r²SCAN DFPT Γ-point phonons, permittivity and Born charges with their ground state (5 atoms, 128 k-points, further k-points of its own for the field's response): 13 s on 4 vCPUs (AMD EPYC)."]}}